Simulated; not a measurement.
{"material": "amorphous SiO₂/largely crystalline HfO₂ with an oxide layer of 50% Eu and 50% Lu, at 10.9×10¹⁴ cations/cm²", "family": "thinner and thicker dipole layers between amorphous silica and largely crystalline hafnia", "design": {"dopant": "Eu", "codopant": "Lu", "share": 50, "cations": 12}, "added_cations_1e14_per_cm2": {"Eu": 5.44, "Lu": 5.44}, "method": "Learned potentials made this structure. NEP89 quenched the two films, and PET-MAD relaxed them, and then, with every mass set to 25 u, melted the middle of the stack at 5000 K, held it at 3200 K for 4.5 ps, cooled it to 1400 K in 9 ps and then to 100 K, and relaxed it. r²SCAN in VASP at 420 eV (PAW, Γ point, dipole correction) then relaxed it for up to 12 steps, towards 0.12 eV/Å. Atoms tagged 0 stayed where the potentials put them, and those tagged 2 moved as one body. A threshold shift is the vacuum step of a blank, which is the same stack with a layer of HfO₂, less this stack's. The learned potential is poor for open 4f shells, so it melted Y in place of Eu, and only the DFT relaxation tells the two apart. There Eu is trivalent, with its 4f electrons held in the core, so their levels are left out of the gap. Our DFT code has no PAW file of Eu, Gd or Yb with 4f in the core, so VASP calculated these cells. The undoped ones are our DFT code's. The blank's layer has as many cations as this one. What HSE06 adds to the blank is taken from a blank with eight. No cell was tested for whether bonds still join the silica to the hafnia.", "check_against_measurements": "At this dose the method failed its check. With La, Al and Y, mean shifts from the blank were 0.37 V off, where predicting no shift gives 0.29, though the three came out in the measured order. From the stack with no layer, which wasn't the check's zero, they were 0.20 V off. The measured values were interpolated or scaled from other doses, and the other elements and quantities are unchecked at this one. No measured shift was compared for Eu. No measured shift was compared for Lu.", "limits": "There is no silicon channel, gate metal or fixed charge, and the layer was put at the interface by hand. The potentials have no explicit long-range electrostatics. PET-MAD's energies favour large dipoles more than r²SCAN's do, so it probably exaggerates differences between layers. The slab's free faces can set its gap. The melt's height is fixed by an assumed volume for each oxide, which the added thickness mostly repeats.", "note": "This is one small glass. Its step scatters from glass to glass by 0.6 to 1.2 V, depending on the layer, so only the mean of many is a prediction. A state's shares are of its weight inside VASP's PAW spheres, and another division would give other shares.", "zero_of_the_shifts": "The blank only adds HfO₂ to HfO₂, which should shift nothing, yet its vacuum step lies 0.41 ± 0.05 V from that of the stack with no layer, for an unknown cause. So the zero of these shifts is unsure by about that much, and those from the blank were mostly more negative than the measured ones.", "threshold_shift_of_all_cells_V": {"mean": -0.545, "standard_error": 0.083, "cells": 128, "mean_from_the_stack_with_no_layer": -0.135}, "r2SCAN": {"vacuum_step_hafnia_less_silica_eV": -0.413, "slab_gap_eV": 3.903, "highest_filled_state_shares": {"O": 0.94, "Si": 0.0, "Hf": 0.06, "Lu": 0.0, "Eu": 0.0}, "lowest_empty_state_shares": {"O": 0.2, "Si": 0.02, "Hf": 0.09, "Lu": 0.14, "Eu": 0.54}, "threshold_shift_V": -1.611, "largest_force_left_eV_per_angstrom": 0.157, "dopants": {"Eu": {"effective_coordination_number": 5.37, "oxygen_bond_angstrom": 2.324, "share_of_its_oxygens_on_Si": 0.59, "share_of_its_oxygens_on_Hf": 0.53}, "Lu": {"effective_coordination_number": 4.75, "oxygen_bond_angstrom": 2.146, "share_of_its_oxygens_on_Si": 0.44, "share_of_its_oxygens_on_Hf": 0.44}}, "Si_O_Si_bridges": 37, "oxygens_on_one_Si": 22, "O_O_bonds": 0}, "structure_from_the_learned_potentials": {"cell_angstrom": [10.5, 10.5, 31.0], "elements": "O Si Si Si O O O Si O O O O O O O Si O O Si Si O O Si O O Si O O Si O Si O Si O Si O O O Si O O O O O Si Si O O O Si O O O O Si O O Si O O O O O Si O Si O Si Si Si O O O O O Hf O Hf O O Hf Hf Hf Hf Hf O O O Hf O O O O Hf O Hf O O O O O O O O O O O O O Hf O Hf Hf O Hf Hf O O O O Hf Hf O O O Hf O O Hf O Hf Hf Hf O O O Hf O O O O Hf O O O Lu O Lu O O O O O O O O O Eu Lu O Lu O O O Eu O Eu Eu Lu Lu O Eu Eu O", "tags": "111010100110101011000100100011101000011111101111011010101000010100111010111121111111212121222221221212221222122122211111211122211122221122122121111111111111111111111111111111", "positions_angstrom": [[0.073, 8.279, 15.976], [5.991, 9.001, 10.518], [3.163, 8.068, 10.635], [6.634, 8.382, 7.678], [5.342, 10.426, 10.978], [3.826, 2.789, 8.992], [7.93, 6.056, 10.722], [9.465, 2.589, 8.445], [0.504, 2.255, 7.981], [7.385, 6.918, 15.439], [1.884, 7.856, 9.701], [0.215, 10.23, 7.939], [5.476, 5.51, 11.465], [9.564, 5.928, 6.258], [4.664, 8.073, 10.094], [0.152, 10.073, 6.303], [0.882, 3.631, 13.769], [8.897, 9.705, 13.852], [8.408, 1.641, 6.008], [4.251, 2.934, 7.453], [5.741, 6.997, 7.679], [6.185, 9.991, 15.394], [5.97, 5.375, 7.6], [7.142, 5.053, 6.536], [7.295, 3.568, 11.242], [5.689, 0.572, 6.27], [8.088, 7.968, 7.134], [10.138, 7.206, 8.568], [8.825, 3.024, 11.479], [3.116, 6.822, 11.735], [6.726, 4.958, 10.605], [8.391, 1.663, 7.643], [2.828, 2.481, 10.29], [6.766, 9.087, 9.12], [2.854, 0.858, 6.316], [1.548, 0.157, 5.644], [4.211, 0.313, 5.6], [1.617, 1.296, 10.068], [0.246, 7.821, 9.952], [3.728, 5.003, 13.397], [4.194, 10.442, 13.476], [9.683, 5.36, 15.552], [9.656, 4.425, 11.873], [4.683, 4.481, 7.153], [8.321, 5.789, 14.722], [7.192, 10.387, 16.591], [3.462, 0.058, 17.074], [9.332, 2.399, 10.055], [3.076, 2.492, 6.391], [4.041, 0.208, 11.891], [7.062, 2.467, 19.596], [6.43, 4.784, 9.036], [0.01, 6.643, 11.151], [9.149, 4.119, 8.049], [4.473, 6.161, 12.552], [2.651, 0.53, 7.926], [3.607, 1.708, 11.517], [9.586, 7.378, 7.035], [9.504, 0.503, 5.61], [8.792, 3.213, 5.61], [6.974, 1.133, 5.42], [2.195, 3.833, 10.8], [6.045, 9.573, 6.765], [1.534, 3.119, 15.136], [5.433, 1.809, 7.307], [8.686, 4.574, 6.555], [10.222, 9.161, 10.627], [9.143, 5.986, 11.764], [1.489, 1.364, 20.897], [1.196, 0.878, 8.56], [1.94, 4.524, 16.003], [10.424, 8.464, 6.138], [8.547, 2.496, 21.947], [2.53, 5.299, 20.567], [2.424, 0.159, 21.402], [6.401, 3.516, 17.918], [10.203, 1.298, 23.765], [3.705, 3.798, 20.82], [5.023, 7.719, 21.902], [5.538, 5.274, 16.951], [6.489, 9.4, 19.278], [1.364, 6.805, 20.102], [9.638, 9.329, 21.381], [6.729, 6.561, 21.412], [6.703, 5.077, 25.154], [0.057, 0.632, 20.6], [4.955, 9.029, 25.518], [4.954, 2.481, 21.864], [4.955, 7.661, 24.048], [5.394, 2.636, 16.279], [3.199, 3.826, 23.568], [6.703, 6.544, 23.759], [10.207, 3.826, 23.571], [10.203, 5.075, 25.156], [3.201, 1.297, 23.762], [6.766, 3.321, 21.389], [4.95, 3.779, 25.518], [1.456, 9.025, 25.52], [3.02, 2.476, 15.005], [10.202, 6.545, 23.763], [4.815, 10.036, 20.102], [1.455, 3.778, 25.53], [1.452, 0.968, 25.58], [8.453, 0.972, 25.579], [2.966, 9.449, 11.516], [8.45, 6.223, 25.577], [6.71, 3.824, 23.57], [4.954, 0.97, 25.572], [7.296, 5.107, 18.747], [4.954, 2.411, 24.047], [6.711, 9.074, 23.564], [9.939, 3.964, 21.452], [1.453, 7.66, 24.045], [1.452, 6.222, 25.577], [8.454, 7.662, 24.046], [9.923, 8.405, 17.887], [8.397, 7.809, 21.934], [2.875, 8.16, 19.602], [10.275, 5.594, 20.302], [1.595, 7.87, 21.868], [10.203, 10.322, 25.151], [3.391, 8.939, 21.407], [6.362, 0.534, 17.878], [7.853, 9.106, 17.424], [3.205, 6.546, 23.763], [6.706, 10.325, 25.15], [10.205, 9.074, 23.564], [8.143, 10.1, 20.226], [6.788, 6.759, 17.556], [8.051, 4.972, 21.506], [1.452, 2.413, 24.054], [8.455, 2.415, 24.052], [3.202, 10.322, 25.149], [8.458, 3.78, 25.529], [10.259, 10.374, 17.702], [10.374, 8.368, 19.875], [3.202, 5.074, 25.154], [6.707, 1.296, 23.76], [4.605, 3.346, 19.05], [4.955, 6.222, 25.58], [8.457, 9.028, 25.521], [1.046, 6.467, 15.772], [3.202, 9.074, 23.563], [5.439, 4.956, 21.122], [7.543, 4.42, 14.429], [9.404, 4.864, 18.367], [5.399, 8.247, 17.767], [3.368, 8.489, 17.578], [9.077, 1.932, 12.628], [2.446, 2.142, 19.807], [6.862, 7.482, 19.657], [1.005, 6.833, 17.972], [1.278, 6.71, 13.818], [8.687, 6.534, 13.244], [8.341, 0.861, 16.015], [8.376, 3.217, 17.262], [1.132, 10.075, 13.734], [4.216, 4.381, 15.483], [10.327, 10.358, 15.464], [8.794, 6.783, 17.733], [1.566, 5.016, 12.382], [1.234, 2.652, 21.896], [0.42, 2.104, 15.755], [4.943, 7.401, 13.452], [9.064, 1.368, 18.94], [6.915, 8.513, 11.699], [7.035, 8.538, 13.812], [4.144, 1.198, 18.824], [10.073, 10.409, 12.32], [4.427, 0.915, 15.396], [9.981, 3.161, 19.619], [2.645, 8.469, 13.758], [8.892, 2.867, 15.115], [2.823, 7.545, 15.79]]}, "structure_after_r2SCAN": {"cell_angstrom": [10.5, 10.5, 31.0], "elements": "O Si Si Si O O O Si O O O O O O O Si O O Si Si O O Si O O Si O O Si O Si O Si O Si O O O Si O O O O O Si Si O O O Si O O O O Si O O Si O O O O O Si O Si O Si Si Si O O O O O Hf O Hf O O Hf Hf Hf Hf Hf O O O Hf O O O O Hf O Hf O O O O O O O O O O O O O Hf O Hf Hf O Hf Hf O O O O Hf Hf O O O Hf O O Hf O Hf Hf Hf O O O Hf O O O O Hf O O O Lu O Lu O O O O O O O O O Eu Lu O Lu O O O Eu O Eu Eu Lu Lu O Eu Eu O", "tags": "111010100110101011000100100011101000011111101111011010101000010100111010111121111111212121222221221212221222122122211111211122211122221122122121111111111111111111111111111111", "positions_angstrom": [[0.229, 8.185, 15.857], [6.024, 8.936, 10.526], [3.19, 8.04, 10.618], [6.634, 8.382, 7.678], [5.426, 10.355, 11.07], [3.826, 2.789, 8.992], [7.987, 5.981, 10.682], [9.465, 2.589, 8.445], [0.504, 2.255, 7.981], [7.476, 6.818, 15.389], [1.919, 7.85, 9.667], [0.215, 10.23, 7.939], [5.502, 5.456, 11.436], [9.564, 5.928, 6.258], [4.687, 8.047, 10.076], [0.152, 10.073, 6.303], [1.01, 3.474, 13.693], [8.977, 9.72, 13.768], [8.408, 1.641, 6.008], [4.251, 2.934, 7.453], [5.741, 6.997, 7.679], [6.234, 9.91, 15.364], [5.97, 5.375, 7.6], [7.142, 5.053, 6.536], [7.324, 3.519, 11.218], [5.689, 0.572, 6.27], [8.088, 7.968, 7.134], [10.138, 7.206, 8.568], [8.852, 2.989, 11.462], [3.133, 6.778, 11.696], [6.758, 4.916, 10.596], [8.391, 1.663, 7.643], [2.847, 2.445, 10.289], [6.766, 9.087, 9.12], [2.854, 0.858, 6.316], [1.548, 0.157, 5.644], [4.211, 0.313, 5.6], [1.621, 1.267, 10.072], [0.29, 7.802, 9.933], [3.73, 4.926, 13.317], [4.213, 10.431, 13.502], [9.744, 5.229, 15.44], [9.712, 4.372, 11.849], [4.683, 4.481, 7.153], [8.387, 5.697, 14.637], [7.258, 10.246, 16.563], [3.569, -0.149, 17.065], [9.358, 2.361, 10.043], [3.076, 2.492, 6.391], [4.083, 0.17, 11.915], [7.109, 2.388, 19.493], [6.43, 4.784, 9.036], [0.058, 6.606, 11.097], [9.149, 4.119, 8.049], [4.486, 6.102, 12.505], [2.651, 0.53, 7.926], [3.656, 1.656, 11.476], [9.586, 7.378, 7.035], [9.504, 0.503, 5.61], [8.792, 3.213, 5.61], [6.974, 1.133, 5.42], [2.199, 3.795, 10.78], [6.045, 9.573, 6.765], [1.572, 2.977, 15.111], [5.433, 1.809, 7.307], [8.686, 4.574, 6.555], [10.281, 9.149, 10.606], [9.206, 5.938, 11.713], [1.584, 1.354, 20.7], [1.196, 0.878, 8.56], [1.912, 4.385, 15.993], [10.424, 8.464, 6.138], [8.639, 2.442, 21.822], [2.644, 5.291, 20.538], [2.734, 0.204, 20.932], [6.45, 3.427, 17.828], [10.3, 1.258, 23.616], [3.83, 3.798, 20.689], [5.116, 7.619, 21.782], [5.643, 5.197, 16.904], [6.628, 9.267, 19.216], [1.466, 6.755, 20.006], [9.773, 9.233, 21.263], [6.854, 6.478, 21.313], [6.8, 5.036, 25.005], [0.205, 0.501, 20.512], [5.052, 8.988, 25.369], [5.032, 2.444, 21.713], [5.052, 7.62, 23.899], [5.555, 2.55, 16.142], [3.296, 3.786, 23.419], [6.8, 6.504, 23.61], [10.304, 3.786, 23.422], [10.3, 5.035, 25.008], [3.298, 1.257, 23.614], [6.869, 3.258, 21.262], [5.047, 3.739, 25.37], [1.553, 8.985, 25.371], [3.064, 2.337, 15.084], [10.299, 6.505, 23.615], [5.047, 9.863, 20.16], [1.552, 3.738, 25.382], [1.549, 0.928, 25.432], [8.55, 0.932, 25.43], [3.011, 9.42, 11.503], [8.547, 6.183, 25.428], [6.807, 3.784, 23.422], [5.051, 0.93, 25.424], [7.412, 4.989, 18.649], [5.051, 2.37, 23.898], [6.808, 9.034, 23.416], [10.036, 3.895, 21.328], [1.55, 7.62, 23.896], [1.549, 6.182, 25.429], [8.551, 7.622, 23.897], [10.053, 8.277, 17.784], [8.508, 7.736, 21.814], [3.049, 8.033, 19.527], [10.425, 5.485, 20.149], [1.658, 7.898, 21.732], [10.3, 10.282, 25.002], [3.541, 8.867, 21.288], [6.445, 0.377, 17.853], [7.964, 8.952, 17.334], [3.302, 6.506, 23.614], [6.803, 10.285, 25.001], [10.302, 9.034, 23.415], [8.273, 9.988, 20.128], [6.929, 6.651, 17.498], [8.167, 4.903, 21.369], [1.55, 2.373, 23.905], [8.552, 2.374, 23.903], [3.299, 10.281, 25.001], [8.555, 3.74, 25.38], [10.409, 10.217, 17.601], [10.456, 8.243, 19.755], [3.299, 5.034, 25.006], [6.804, 1.256, 23.611], [4.678, 3.246, 18.926], [5.052, 6.182, 25.432], [8.554, 8.988, 25.372], [1.1, 6.327, 15.73], [3.3, 9.033, 23.414], [5.558, 4.898, 20.966], [7.568, 4.367, 14.287], [9.469, 4.713, 18.274], [5.508, 8.1, 17.731], [3.483, 8.28, 17.499], [9.099, 1.885, 12.598], [2.392, 2.27, 19.599], [7.04, 7.359, 19.563], [1.195, 6.822, 17.877], [1.296, 6.584, 13.782], [8.77, 6.489, 13.192], [8.427, 0.712, 16.026], [8.43, 3.108, 17.183], [1.174, 10.051, 13.696], [4.244, 4.342, 15.451], [10.38, 10.26, 15.413], [8.959, 6.637, 17.608], [1.611, 4.925, 12.376], [1.315, 2.553, 21.791], [0.436, 1.966, 15.687], [4.965, 7.332, 13.408], [9.118, 1.25, 18.776], [6.982, 8.346, 11.625], [7.109, 8.471, 13.77], [4.114, 1.014, 18.961], [10.178, 10.418, 12.27], [4.505, 0.826, 15.438], [10.048, 3.055, 19.527], [2.673, 8.372, 13.771], [8.869, 2.73, 15.0], [2.964, 7.237, 15.742]]}, "run_times": ["melt and quench of 2 cells with the learned potential PET-MAD, 64 runs (174 atoms): 2,977 to 5,186 s each on 4 vCPUs (AMD EPYC, Intel Xeon).", "r²SCAN relaxation in VASP, 128 runs (174 atoms): 2,202 to 7,858 s each on 16 vCPUs (AMD EPYC, Intel Xeon).", "HSE06 single point in VASP, 4 runs (174 atoms): 1,638 to 2,605 s each on 16 vCPUs (AMD EPYC, Intel Xeon)."]}